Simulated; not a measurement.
{"formula": "AgCuSn2S4", "space_group": "Fmm2", "property": "electric field gradients and quadrupole couplings", "method": {"name": "r²SCAN", "program": "dft", "known_error": "In our tests on 74 crystals, 83 quadrupole couplings of various elements lay typically 10% from the measured ones, and within 25% four times in five, though small ones can be far off."}, "notes": ["The gradients are for atoms at rest. Vzz is the tensor's principal value of largest size. A coupling is the size of eQVzz/h, for the isotope's tabulated quadrupole moment Q (Stone, IAEA, INDC(NDS)-0833, 2021). A site's number counts its element's sites in the structure's order.", "Spin–orbit coupling is left out, which can move the gradients at and beside Sn. In our tests it moved some heavy elements' by next to nothing, and Bi's in Bi₂Se₃ by over half."], "caution": "Some of these results are doubtful; see the notes after them.", "values": {"sites": {"Ag": {"Vzz_1e21_V_per_m2": -5.67, "asymmetry": 0.3}, "Cu": {"Vzz_1e21_V_per_m2": 2.07, "asymmetry": 0.76, "Vzz_axis": "along b", "isotope": "63Cu", "quadrupole_coupling_size_MHz": 11.0, "highest_NQR_line_MHz": 6.01}, "Sn": {"Vzz_1e21_V_per_m2": 3.86, "asymmetry": 0.88}, "S1": {"Vzz_1e21_V_per_m2": -6.33, "asymmetry": 0.79, "isotope": "33S", "quadrupole_coupling_size_MHz": 10.6, "highest_NQR_line_MHz": 5.84}, "S2": {"Vzz_1e21_V_per_m2": 14.9, "asymmetry": 0.2, "isotope": "33S", "quadrupole_coupling_size_MHz": 25.0, "highest_NQR_line_MHz": 12.6}}}, "structure": {"cell": {"a": 7.88, "b": 9.483, "c": 9.771}, "sites": [["Ag", "4a", 0, 0, 0], ["Cu", "4a", 0, 0, 0.5015], ["Sn", "8b", 0.25, 0.25, 0.2376], ["S", "8c", 0, 0.2283, 0.4042], ["S", "8d", 0.2316, 0, 0.6457]], "relaxed_in": "r²SCAN", "starting_structure": "a calculated one from the Alexandria database"}, "ground_state": {"method": "r²SCAN", "program": "dft", "energy_above_hull_meV_per_atom": 104, "magnetic_order": "none"}, "notes_on_the_results": {"notes": ["By Löwdin's projections, Cu's d orbitals hold 9.79 electrons, and dxy + dx²−y² − (dxz + dyz)/2 − dz² is +0.04, with z along the axis of Vzz. These counts move charge from anions to cations, so they compare only between sites with like neighbours, and to about 0.03 electron. A positive imbalance makes Vzz more positive, but uneven p orbitals, which aren't counted, often outweigh it.", "At Ag, Sn, S1 and S2, a coarser mesh of k-points may change the gradient by up to a quarter, or by 0.04 × 10²¹ V/m² where it is small.", "Where the asymmetry is near 1, Vzz's sign and axis say little."]}, "run_times": {"this_property": ["r²SCAN single point with electric field gradients, 2 runs (8 atoms): 16 s (1,024 k-points) and 27 s (13×13×13 k-mesh) on 16 vCPUs (AMD EPYC).", "r²SCAN single point (8 atoms, 8×8×8 k-mesh): 44 s on 4 vCPUs (AMD EPYC).", "Together these used 14 vCPU-minutes."]}}